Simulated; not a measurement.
{"material": "amorphous SiO₂/largely crystalline HfO₂ with an oxide layer of 50% Eu and 50% Lu, at 10.9×10¹⁴ cations/cm²", "family": "thinner and thicker dipole layers between amorphous silica and largely crystalline hafnia", "design": {"dopant": "Eu", "codopant": "Lu", "share": 50, "cations": 12}, "added_cations_1e14_per_cm2": {"Eu": 5.44, "Lu": 5.44}, "method": "Learned potentials made this structure. NEP89 quenched the two films, and PET-MAD relaxed them, and then, with every mass set to 25 u, melted the middle of the stack at 5000 K, held it at 3200 K for 4.5 ps, cooled it to 1400 K in 9 ps and then to 100 K, and relaxed it. r²SCAN in VASP at 420 eV (PAW, Γ point, dipole correction) then relaxed it for up to 12 steps, towards 0.12 eV/Å. Atoms tagged 0 stayed where the potentials put them, and those tagged 2 moved as one body. A threshold shift is the vacuum step of a blank, which is the same stack with a layer of HfO₂, less this stack's. The learned potential is poor for open 4f shells, so it melted Y in place of Eu, and only the DFT relaxation tells the two apart. There Eu is trivalent, with its 4f electrons held in the core, so their levels are left out of the gap. Our DFT code has no PAW file of Eu, Gd or Yb with 4f in the core, so VASP calculated these cells. The undoped ones are our DFT code's. The blank's layer has as many cations as this one. What HSE06 adds to the blank is taken from a blank with eight. No cell was tested for whether bonds still join the silica to the hafnia.", "check_against_measurements": "At this dose the method failed its check. With La, Al and Y, mean shifts from the blank were 0.37 V off, where predicting no shift gives 0.29, though the three came out in the measured order. From the stack with no layer, which wasn't the check's zero, they were 0.20 V off. The measured values were interpolated or scaled from other doses, and the other elements and quantities are unchecked at this one. No measured shift was compared for Eu. No measured shift was compared for Lu.", "limits": "There is no silicon channel, gate metal or fixed charge, and the layer was put at the interface by hand. The potentials have no explicit long-range electrostatics. PET-MAD's energies favour large dipoles more than r²SCAN's do, so it probably exaggerates differences between layers. The slab's free faces can set its gap. The melt's height is fixed by an assumed volume for each oxide, which the added thickness mostly repeats.", "note": "This is one small glass. Its step scatters from glass to glass by 0.6 to 1.2 V, depending on the layer, so only the mean of many is a prediction. A state's shares are of its weight inside VASP's PAW spheres, and another division would give other shares.", "zero_of_the_shifts": "The blank only adds HfO₂ to HfO₂, which should shift nothing, yet its vacuum step lies 0.41 ± 0.05 V from that of the stack with no layer, for an unknown cause. So the zero of these shifts is unsure by about that much, and those from the blank were mostly more negative than the measured ones.", "threshold_shift_of_all_cells_V": {"mean": -0.545, "standard_error": 0.083, "cells": 128, "mean_from_the_stack_with_no_layer": -0.135}, "r2SCAN": {"vacuum_step_hafnia_less_silica_eV": -0.55, "slab_gap_eV": 4.26, "highest_filled_state_shares": {"O": 0.91, "Si": 0.0, "Hf": 0.02, "Lu": 0.04, "Eu": 0.03}, "lowest_empty_state_shares": {"O": 0.34, "Si": 0.11, "Hf": 0.24, "Lu": 0.14, "Eu": 0.17}, "threshold_shift_V": 0.457, "largest_force_left_eV_per_angstrom": 0.2, "dopants": {"Eu": {"effective_coordination_number": 5.56, "oxygen_bond_angstrom": 2.315, "share_of_its_oxygens_on_Si": 0.5, "share_of_its_oxygens_on_Hf": 0.46}, "Lu": {"effective_coordination_number": 5.24, "oxygen_bond_angstrom": 2.208, "share_of_its_oxygens_on_Si": 0.48, "share_of_its_oxygens_on_Hf": 0.41}}, "Si_O_Si_bridges": 39, "oxygens_on_one_Si": 18, "O_O_bonds": 0}, "HSE06_on_that_structure": {"slab_gap_eV": 5.279}, "structure_from_the_learned_potentials": {"cell_angstrom": [10.5, 10.5, 30.0], "elements": "O O O O Si O O Si O O O Si O O Si O O Si O O O O O O O O O O Si O Si O Si O O Si O Si O O O O Si O Si O O Si O O Si Si Si O O Si O O O O O Si Si O Si Si O Si Si Si O O O O O O O O O O O Hf Hf O Hf Hf O O O O O O O O O O O O O Hf O Hf O Hf O O O Hf O O O O Hf O O O O O Hf O Hf O Hf Hf Hf Hf Hf Hf Hf Hf O O O Hf Hf O O Hf O O O Hf O Hf O O Lu Lu O Eu O O O O Lu O Eu Lu O O O O O O O Eu Eu Lu Eu Lu O O Eu O", "tags": "101111010100111100110011010010011000100010010101010101110000000101001001112111112221212111222121222222121211122211112212112111112122122222221112111111111111111111111111111111", "positions_angstrom": [[1.145, 2.101, 9.564], [8.316, 8.392, 5.278], [7.622, 7.483, 11.877], [4.463, 2.167, 9.438], [4.739, 3.596, 10.197], [0.953, 4.446, 10.896], [6.318, 6.711, 5.099], [3.465, 2.723, 13.022], [1.421, 1.264, 5.353], [6.243, 3.736, 10.724], [6.534, 1.057, 5.778], [5.37, 5.598, 5.791], [6.526, 0.83, 10.219], [5.616, 6.304, 13.241], [8.567, 6.749, 15.691], [3.769, 3.601, 11.578], [9.181, 1.003, 5.419], [1.27, 0.757, 8.65], [0.378, 3.876, 17.116], [10.053, 2.226, 11.692], [0.269, 9.429, 5.554], [5.67, 9.144, 5.586], [9.982, 6.214, 15.05], [3.54, 7.503, 8.958], [2.613, 5.385, 7.394], [5.062, 7.704, 11.106], [7.86, 4.992, 7.955], [8.038, 2.604, 7.136], [6.061, 7.667, 12.441], [3.978, 0.631, 5.554], [2.709, 4.539, 6.01], [9.004, 6.164, 9.91], [3.86, 8.404, 10.293], [3.137, 3.019, 6.307], [5.168, 0.045, 7.851], [8.206, 8.943, 8.178], [1.102, 9.976, 9.664], [0.126, 0.5, 5.936], [1.202, 4.577, 5.417], [2.591, 0.856, 7.723], [8.773, 2.554, 16.137], [9.595, 8.329, 7.599], [6.825, 8.054, 5.86], [4.157, 9.982, 10.081], [2.78, 1.459, 6.222], [4.166, 4.944, 9.416], [8.992, 4.563, 5.616], [8.747, 7.563, 10.702], [10.44, 6.802, 5.625], [4.848, 2.635, 13.812], [10.389, 5.257, 6.098], [1.015, 9.077, 11.027], [3.793, 6.082, 8.234], [0.916, 9.814, 12.451], [9.338, 3.55, 9.665], [8.118, 1.964, 14.764], [3.939, 5.173, 5.122], [8.042, 10.459, 7.612], [7.034, 8.044, 7.489], [0.086, 0.824, 7.549], [4.993, 6.322, 7.191], [9.786, 8.22, 5.984], [7.77, 4.099, 6.606], [8.196, 8.776, 9.76], [9.235, 4.966, 8.825], [5.147, 0.643, 9.398], [6.305, 4.276, 5.947], [5.329, 0.082, 6.228], [0.231, 3.081, 10.494], [7.97, 1.132, 6.501], [10.423, 5.112, 7.733], [10.272, 8.008, 11.122], [4.462, 9.062, 19.216], [9.961, 3.518, 21.328], [5.784, 7.085, 24.847], [10.029, 7.124, 21.158], [1.84, 0.207, 21.048], [4.738, 3.467, 21.214], [4.525, 0.175, 21.251], [4.304, 5.318, 18.787], [8.546, 1.834, 23.084], [1.826, 8.831, 24.473], [4.413, 0.082, 23.374], [2.981, 1.195, 12.918], [9.66, 3.584, 23.374], [5.686, 5.367, 17.274], [5.825, 5.328, 22.891], [1.985, 3.75, 20.707], [9.532, 8.854, 19.296], [2.089, 6.298, 20.112], [8.226, 7.08, 24.899], [2.974, 0.082, 24.898], [3.297, 5.332, 23.086], [1.792, 9.021, 19.096], [0.533, 7.084, 24.845], [7.295, 5.476, 18.515], [5.784, 3.581, 24.849], [0.576, 8.83, 22.888], [2.974, 3.581, 24.901], [1.826, 5.331, 24.473], [8.225, 0.081, 24.897], [7.078, 8.83, 24.474], [1.894, 7.046, 16.742], [1.826, 1.829, 24.473], [1.852, 1.506, 18.784], [0.574, 5.332, 22.887], [9.823, 0.205, 21.088], [0.487, 9.057, 20.749], [4.727, 1.458, 19.024], [3.297, 1.833, 23.085], [8.548, 8.831, 23.084], [8.546, 5.333, 23.083], [8.586, 6.904, 19.26], [9.836, 2.108, 19.112], [9.888, 0.16, 17.447], [7.302, 10.461, 17.662], [8.225, 3.583, 24.901], [5.824, 1.824, 22.891], [3.72, 5.146, 20.66], [0.574, 1.823, 22.889], [0.559, 1.889, 17.225], [7.29, 2.211, 19.255], [7.077, 1.83, 24.475], [5.722, 8.794, 20.775], [3.2, 0.141, 19.563], [0.495, 5.229, 20.774], [0.752, 2.024, 20.678], [5.906, 1.409, 17.26], [4.411, 3.583, 23.377], [5.861, 1.757, 20.669], [2.974, 7.081, 24.899], [5.825, 8.829, 22.891], [9.744, 5.255, 19.245], [9.663, 0.082, 23.372], [7.077, 5.331, 24.475], [3.297, 8.832, 23.084], [0.534, 3.584, 24.843], [4.412, 7.084, 23.374], [5.784, 0.083, 24.847], [0.533, 0.082, 24.845], [7.003, 10.459, 20.543], [8.566, 0.42, 19.196], [4.994, 7.266, 16.933], [9.663, 7.082, 23.372], [7.119, 7.582, 20.313], [7.898, 8.04, 15.019], [8.457, 9.903, 15.762], [2.407, 5.283, 12.065], [7.7, 2.948, 13.521], [3.328, 7.364, 18.406], [6.193, 3.381, 16.894], [3.145, 9.066, 14.635], [7.43, 5.558, 15.801], [0.003, 9.166, 15.375], [1.313, 8.347, 14.068], [4.432, 0.6, 16.348], [0.359, 8.594, 17.376], [4.529, 0.198, 14.33], [2.286, 6.435, 13.821], [4.472, 7.02, 21.234], [4.513, 5.15, 15.529], [1.338, 1.581, 15.495], [9.14, 0.842, 14.171], [6.831, 1.013, 15.218], [2.418, 8.179, 11.113], [1.298, 5.212, 15.658], [7.728, 2.33, 11.263], [4.341, 7.271, 14.893], [0.733, 1.288, 13.501], [8.555, 3.744, 18.031], [8.995, 7.292, 17.246], [5.617, 8.863, 13.444], [6.116, 4.407, 14.296], [2.208, 3.67, 13.507]]}, "structure_after_r2SCAN": {"cell_angstrom": [10.5, 10.5, 30.0], "elements": "O O O O Si O O Si O O O Si O O Si O O Si O O O O O O O O O O Si O Si O Si O O Si O Si O O O O Si O Si O O Si O O Si Si Si O O Si O O O O O Si Si O Si Si O Si Si Si O O O O O O O O O O O Hf Hf O Hf Hf O O O O O O O O O O O O O Hf O Hf O Hf O O O Hf O O O O Hf O O O O O Hf O Hf O Hf Hf Hf Hf Hf Hf Hf Hf O O O Hf Hf O O Hf O O O Hf O Hf O O Lu Lu O Eu O O O O Lu O Eu Lu O O O O O O O Eu Eu Lu Eu Lu O O Eu O", "tags": "101111010100111100110011010010011000100010010101010101110000000101001001112111112221212111222121222222121211122211112212112111112122122222221112111111111111111111111111111111", "positions_angstrom": [[1.192, 2.094, 9.545], [8.316, 8.392, 5.278], [7.6, 7.478, 11.813], [4.482, 2.222, 9.308], [4.829, 3.608, 10.103], [1.109, 4.501, 10.746], [6.318, 6.711, 5.099], [3.444, 2.797, 12.898], [1.421, 1.264, 5.353], [6.359, 3.743, 10.516], [6.534, 1.057, 5.778], [5.37, 5.598, 5.791], [6.452, 0.784, 10.22], [5.474, 6.412, 13.042], [8.773, 6.955, 15.283], [3.916, 3.622, 11.488], [9.181, 1.003, 5.419], [1.27, 0.757, 8.65], [0.398, 4.116, 16.706], [10.199, 2.297, 11.68], [0.269, 9.429, 5.554], [5.67, 9.144, 5.586], [10.304, 6.595, 14.742], [3.546, 7.558, 8.823], [2.613, 5.385, 7.394], [5.124, 7.823, 10.909], [7.86, 4.992, 7.955], [8.038, 2.604, 7.136], [6.039, 7.764, 12.304], [3.978, 0.631, 5.554], [2.709, 4.539, 6.01], [8.969, 6.149, 9.891], [3.853, 8.457, 10.161], [3.137, 3.019, 6.307], [5.168, 0.045, 7.851], [8.206, 8.943, 8.178], [1.07, 9.909, 9.537], [0.126, 0.5, 5.936], [1.202, 4.577, 5.417], [2.591, 0.856, 7.723], [8.899, 2.647, 15.772], [9.595, 8.329, 7.599], [6.825, 8.054, 5.86], [4.026, 10.055, 10.002], [2.78, 1.459, 6.222], [4.165, 5.013, 9.454], [8.992, 4.563, 5.616], [8.738, 7.548, 10.668], [10.44, 6.802, 5.625], [4.78, 2.63, 13.765], [10.389, 5.257, 6.098], [1.026, 8.981, 10.865], [3.793, 6.082, 8.234], [0.963, 9.738, 12.249], [9.42, 3.556, 9.641], [8.117, 2.109, 14.454], [3.939, 5.173, 5.122], [8.042, 10.459, 7.612], [7.034, 8.044, 7.489], [0.086, 0.824, 7.549], [4.993, 6.322, 7.191], [9.786, 8.22, 5.984], [7.77, 4.099, 6.606], [8.22, 8.799, 9.755], [9.235, 4.966, 8.825], [5.095, 0.671, 9.369], [6.305, 4.276, 5.947], [5.329, 0.082, 6.228], [0.341, 3.133, 10.469], [7.97, 1.132, 6.501], [10.423, 5.112, 7.733], [10.285, 7.931, 11.031], [4.662, 9.446, 18.756], [10.118, 3.846, 20.84], [5.962, 7.409, 24.346], [10.17, 7.421, 20.68], [2.007, 0.518, 20.577], [4.896, 3.793, 20.75], [4.685, 0.518, 20.776], [4.477, 5.572, 18.416], [8.725, 2.157, 22.584], [2.005, 9.154, 23.973], [4.591, 0.406, 22.873], [2.935, 1.297, 12.68], [9.839, 3.907, 22.873], [5.828, 5.604, 16.961], [6.003, 5.652, 22.39], [2.133, 4.066, 20.252], [9.713, 9.137, 18.86], [2.234, 6.602, 19.658], [8.404, 7.403, 24.399], [3.153, 0.405, 24.397], [3.476, 5.656, 22.585], [1.966, 9.353, 18.644], [0.712, 7.407, 24.345], [7.46, 5.726, 18.138], [5.962, 3.905, 24.348], [0.755, 9.153, 22.388], [3.153, 3.905, 24.4], [2.004, 5.655, 23.972], [8.404, 0.404, 24.397], [7.257, 9.154, 23.974], [2.202, 7.336, 16.209], [2.005, 2.153, 23.973], [1.961, 1.842, 18.38], [0.753, 5.656, 22.386], [9.997, 0.517, 20.614], [0.665, 9.382, 20.278], [4.834, 1.851, 18.615], [3.476, 2.156, 22.584], [8.727, 9.154, 22.584], [8.724, 5.656, 22.583], [8.742, 7.21, 18.827], [9.936, 2.412, 18.698], [9.988, 0.423, 17.05], [7.398, 10.677, 17.304], [8.404, 3.907, 24.4], [6.003, 2.147, 22.391], [3.836, 5.448, 20.259], [0.752, 2.146, 22.389], [0.631, 2.146, 16.876], [7.395, 2.483, 18.724], [7.256, 2.153, 23.975], [5.888, 9.152, 20.307], [3.365, 0.489, 19.092], [0.637, 5.546, 20.291], [0.904, 2.337, 20.227], [6.023, 1.636, 16.898], [4.59, 3.906, 22.877], [6.013, 2.094, 20.212], [3.153, 7.405, 24.398], [6.004, 9.153, 22.39], [9.927, 5.587, 18.734], [9.841, 0.406, 22.871], [7.256, 5.655, 23.975], [3.476, 9.155, 22.583], [0.713, 3.907, 24.342], [4.591, 7.407, 22.874], [5.963, 0.406, 24.346], [0.712, 0.405, 24.345], [7.16, 10.805, 20.122], [8.706, 0.71, 18.772], [5.268, 7.474, 16.535], [9.841, 7.406, 22.871], [7.262, 7.945, 19.803], [8.112, 8.21, 14.526], [8.456, 10.038, 15.422], [2.638, 5.406, 11.753], [7.693, 3.149, 13.277], [3.545, 7.682, 18.03], [6.272, 3.64, 16.398], [3.036, 9.23, 14.319], [7.7, 5.716, 15.428], [0.1, 9.635, 14.898], [1.23, 8.262, 13.822], [4.511, 0.657, 16.185], [0.55, 8.868, 16.91], [4.444, 0.282, 14.152], [2.453, 6.565, 13.447], [4.611, 7.368, 20.73], [4.338, 5.336, 15.372], [1.611, 1.906, 15.256], [8.954, 0.916, 13.732], [6.827, 1.193, 14.946], [2.424, 8.089, 10.935], [1.754, 5.209, 15.3], [7.839, 2.272, 11.168], [4.228, 7.447, 14.652], [0.72, 1.072, 13.461], [8.745, 4.054, 17.571], [9.075, 7.65, 16.818], [5.587, 8.975, 13.282], [6.039, 4.486, 14.108], [2.341, 3.921, 13.315]]}, "run_times": ["melt and quench of 2 cells with the learned potential PET-MAD, 64 runs (174 atoms): 2,977 to 5,186 s each on 4 vCPUs (AMD EPYC, Intel Xeon).", "r²SCAN relaxation in VASP, 128 runs (174 atoms): 2,202 to 7,858 s each on 16 vCPUs (AMD EPYC, Intel Xeon).", "HSE06 single point in VASP, 4 runs (174 atoms): 1,638 to 2,605 s each on 16 vCPUs (AMD EPYC, Intel Xeon)."]}